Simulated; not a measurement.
{"formula": "HfVGe", "space_group": "I4/mmm", "property": "surface energy and work function", "of": {"face": "(0 0 1)", "termination": "Hf, with Ge at 0.69 Å beneath it as cut"}, "method": {"name": "r²SCAN on a slab", "program": "dft", "known_error": "In our r²SCAN tests on four faces of Fe and Ni, work functions were 0.25 to 1.0 eV too low, and Fe's mean surface energy matched measurement; other magnets' are untested."}, "notes": ["The slab was started in the crystal's magnetic order, and no other was tried at the face.", "The surface stress is rough: in our test on one face of a metal, it went from 0.8 to 1.9 N/m with the mesh and the thickness.", "The moments are sizes, for each element's outermost atoms, however deep those lie. Each is within a sphere whose radius is about 0.4 of its atom's shortest bond, so a change in that bond at the face changes the value by that alone.", "The cut breaks 28.8 Hf–Hf (3.37 Å) and 14.4 Hf–Ge (2.79 Å) bonds per nm², for the two new faces together.", "The slab is bare and stoichiometric. A learned potential (PET-OMat) chose its cut and starting positions, from which r²SCAN relaxed it. A reconstruction may have been missed, and no other thickness was tried.", "The values leave out spin–orbit coupling."], "caution": "The crystal's structure or ground state is in some doubt; see the notes after the results.", "structure": {"cell": {"a": 3.724, "c": 14.387}, "sites": [["Hf", "4e", 0, 0, 0.1769], ["V", "4c", 0, 0.5, 0], ["Ge", "4e", 0, 0, 0.3709]], "relaxed_in": "r²SCAN", "starting_structure": "a calculated one from the Materials Project", "slab": {"atoms": 12, "thickness_A": 14.4, "surface_cell": {"a": 3.72, "b": 3.72, "gamma": 90.0}}}, "values": {"surface_energy_J_per_m2": 2.03, "work_function_eV": 3.14, "tensile_surface_stress_averaged_over_directions_N_per_m": -1.9, "outer_atoms_move_out_from_slab_middle_A": {"Hf": -0.29}, "moment_within_spheres_of_topmost_atoms_μB": {"V": 0.86}, "their_moment_within_spheres_in_the_crystal_μB": {"V": 1.13}}, "ground_state": {"method": "r²SCAN", "program": "dft", "energy_above_hull_meV_per_atom": 0, "magnetic_order": "antiferromagnetic"}, "notes_on_the_results": {"notes": ["The remaining notes are on the crystal's structure and ground state.", "Only some starts reach its moments, and DFT often gives such a metal moments that the real one lacks, so this one's may not be real."]}, "run_times": {"this_property": ["The learned potential PET-OMat, first guess at the structure, which DFT may not use (12 atoms): 14 s on 4 vCPUs (AMD EPYC).", "The learned potential PET-OMat, screening and relaxations of candidate slabs, 3 runs (at most 96 atoms): from 70 s (1 face) to 3.4 min (12 faces) on 16 vCPUs (AMD EPYC), summing to 5.8 min.", "r²SCAN relaxation in a fixed cell, 7 runs (spin-polarised, cell with vacuum): from 27 s (12 atoms, 100 k-points, 4 steps) to 9.0 min (48 atoms, 20 k-points, 6 steps) on 16 vCPUs (AMD EPYC), summing to 38 min.", "r²SCAN single point, 9 runs (spin-polarised): from 34 s (12 atoms, 1,125 k-points) to 6.4 min (48 atoms, 45 k-points, cell with vacuum) on 16 vCPUs (AMD EPYC), summing to 28 min.", "Together these used 19 vCPU-hours.", "These runs were for 6 cuts of its faces together."]}}